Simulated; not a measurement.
{"what": "Decomposition of SiCl3OCH3 in the gas", "formula": "SiCH3OCl3", "about": "The first step by which one uncharged molecule falls into two, in the gas, which competes with atomic layer deposition. Routes of several steps, chains of radicals, reactions between molecules and those on surfaces weren't searched, and any of them can be far faster. The molecule is a precursor, a co-reactant or a possible by-product of a cycle that deposits a conductor, and may never have been made. Formulas show which atoms are joined, and no multiple bonds.", "method": {"program": "The DFT code, in Gaussian basis sets, with all electrons and scalar relativity (X2C), but for the values that are marked as in plane waves.", "search": "The learned potential OrbMol-v2 searched each species' shapes, conformers and spins. It also ranked the breaking of every bond outside a ring, and the usual eliminations, in which an atom or group moves through a ring of up to six to another that then leaves. It sought the saddles of up to six with low products. DFT followed the loss of each ligand from a metal, and what the potential found likeliest of the rest. Retro-ene steps, those that break two bonds of a ring, and most within one alkyl group weren't searched.", "structures": "The lowest few forms of each low spin, and the saddles, were relaxed in PBE0-D3(BJ), which also gave the harmonic vibrations. That used x2c-TZVPPall on C and H, and the energies' basis on other atoms.", "energies": "Single points on those structures, each with a search for lower electronic states, in x2c-TZVPPall (quadruple zeta from K on) with added diffuse functions, and with no counterpoise correction. Open shells are unrestricted, and so is a singlet where that lowers it. Each species has the spin that is lowest in ωB97M-V, which is the main method, and a saddle has the molecule's. ωB97M(2) is a double hybrid, which can fail badly for a partly filled d shell.", "CCSD(T)": "On restricted Hartree–Fock orbitals, in x2c-TZVPPall, plus MP2's change on going to x2c-QZVPPall with added diffuse functions. Hf to Hg instead have cc-pwCVTZ-PP and cc-pwCVQZ-PP, with core potentials. The valence is correlated, with any shells just under it. It isn't extrapolated to a complete basis.", "plane_waves": "Four functionals that are used on metals' surfaces are shown for comparison, and enter no rate. They are PAW single points on the same structures and spins, with 10 Å or more between periodic images, and cutoffs centred on 510 or 570 eV. RPBE has no dispersion, and optB88-vdW is close kin to rev-vdW-DF2, so their agreement shows little.", "thermal_terms": "An ideal gas of rigid rotors with unscaled harmonic vibrations, in one conformer. The entropy of modes under about 100 cm⁻¹ is damped by Grimme's formula. All the methods share these terms, and the spin–orbit shift.", "charges_and_bond_orders": "Intrinsic charges come from the DFT code's own form of intrinsic atomic orbitals, and bond orders are Wiberg–Mayer indices in similar orbitals.", "rates": "A channel with a saddle has transition-state theory's rate, with no tunnelling. One without is a rough ceiling, as no path was calculated: the equilibrium constant, times the rate at which its products would rejoin at every collision of hard spheres 5 Å across. That ceiling and kT/h cap every channel. A barrier to rejoining, a change of spin or the need to line up can make the real rate lower by powers of ten. Each is then slowed to 100 Pa of N2 by Lindemann and Hinshelwood's formula, with strong collisions and harmonic states. They're forward rates alone, and an error of 10 kJ/mol changes one 8-fold at 300 °C. The shared entropies' error can be tenfold too, and isn't in the spread."}, "check_against_measurements": "On 36 measured main-group bond enthalpies (nearly all to H, halogens or alkyls, and none of them to Ga or In), ωB97M-V is off by a mean of 10 kJ/mol (3.1%), and passes the marks that were set beforehand. A check on 9 measured activation energies (of β-hydride elimination from alkyls of B, Al and Ga, and of the decay of SiH4, Si2H6 and GeH4) missed its marks, as only 5 gave a saddle in PBE0. With ωB97M-V added for such saddles, 9 of the same cases give one, and ωB97M-V is off by a mean of 10 kJ/mol (6.3%), and most on Si2H6, whose saddle lies under its products. Its changes between like molecules are 83% off, and too few are clear for a verdict. Against 5 measured rates of silanes' and aluminium alkyls' eliminations at high pressure, the rates were off by a mean factor of 18.1 in ωB97M-V, 19.8 in PBE0-D3(BJ) and 86.0 in r²SCAN-D4. As free-energy barriers, in ωB97M-V, 8 differences between them of over 0.2 eV (0.68 on average) were 29% off, and 100% had the right sign. So ωB97M-V missed our pass mark (tenfold, with differences under 50% off and 85% right in sign). No transition metal's rate was checked, nor the slowing at low pressure.", "searched": {"starts_of_the_molecule": 16, "channels_ranked_by_the_learned_potential": 7, "saddles_sought": 1, "saddles_that_it_found": 1}, "channels": [{"reaction": "SiCl3OCH3 → SiCl3O + CH3", "how": "a covalent bond breaks", "products_less_the_molecule": {"enthalpy_at_298_K_kJ_per_mol": {"ωB97M-V": 413.0, "PBE0-D3(BJ)": 400.4, "r²SCAN-D4": 376.8, "ωB97M(2)": 418.2, "CCSD(T)": 413.4}, "agreement": "They agree on its sign, and span 41 kJ/mol, or 10% of ωB97M-V's.", "the_same_in_plane_waves": {"rev-vdW-DF2": 401.1, "r²SCAN+rVV10": 379.6, "optB88-vdW": 392.8, "RPBE": 358.5}, "PBE0-D3(BJ)_entropy_at_298_K_and_1_bar_J_per_mol_K": 162}, "ceiling_on_the_forward_rate_at_300_°C": {"log10_per_s_in_100_Pa_of_N2": {"ωB97M-V": -18.9, "PBE0-D3(BJ)": -17.8, "r²SCAN-D4": -15.6, "ωB97M(2)": -19.4, "CCSD(T)": -19.0}, "in_ωB97M-V": {"at_high_pressure": {"log10_per_s": -18.9, "Arrhenius_energy_kJ_per_mol": 415, "log10_of_the_prefactor_per_s": 18.9}, "log10_of_the_share_of_10_Pa_of_this_reactant_that_this_step_alone_would_split_at_equilibrium": -12.5}}}, {"reaction": "SiCl3OCH3 → SiHCl3 + HCHO", "how": "H moves from C to Si through a ring of 4 atoms, and the bond between that Si and O breaks", "products_less_the_molecule": {"enthalpy_at_298_K_kJ_per_mol": {"ωB97M-V": 199.7, "PBE0-D3(BJ)": 203.0, "r²SCAN-D4": 204.6, "ωB97M(2)": 197.5, "CCSD(T)": 197.0}, "agreement": "They agree on its sign, and span 8 kJ/mol, or 4% of ωB97M-V's.", "the_same_in_plane_waves": {"rev-vdW-DF2": 185.8, "r²SCAN+rVV10": 208.9, "optB88-vdW": 185.5, "RPBE": 152.8}, "PBE0-D3(BJ)_entropy_at_298_K_and_1_bar_J_per_mol_K": 149}, "saddle": {"notes": "It's the lowest of 16 tries with the learned potential, refined in PBE0-D3(BJ). It was followed downhill to both sides in PBE0-D3(BJ).", "over_the_molecule": {"enthalpy_at_298_K_kJ_per_mol": {"ωB97M-V": 338.6, "PBE0-D3(BJ)": 327.2, "r²SCAN-D4": 324.0, "ωB97M(2)": 343.5, "CCSD(T)": 346.4}, "agreement": "They agree on its sign, and span 22 kJ/mol, or 7% of ωB97M-V's.", "the_same_in_plane_waves": {"rev-vdW-DF2": 308.8, "r²SCAN+rVV10": 325.3, "optB88-vdW": 312.5, "RPBE": 304.7}, "PBE0-D3(BJ)_entropy_at_298_K_and_1_bar_J_per_mol_K": -9}, "in_PBE0-D3(BJ)": {"imaginary_wavenumber_cm⁻¹": 482, "breaking": [{"bond": "C–H", "length_Å": 1.579, "PBE0_order": 0.28}, {"bond": "Si–O", "length_Å": 2.081, "PBE0_order": 0.24}], "forming": [{"bond": "Si–H", "length_Å": 1.556, "PBE0_order": 0.52}], "atoms_Å": "C 0.000 0.000 0.000; H 0.359 -0.638 -0.823; H 0.046 -0.466 0.997; H -1.474 -0.526 -0.215; O -0.053 1.254 -0.127; Si -2.032 0.863 -0.640; Cl -3.887 -0.030 -0.995; Cl -1.569 1.512 -2.506; Cl -2.515 2.159 0.840"}}, "forward_rate_at_300_°C": {"log10_per_s_in_100_Pa_of_N2": {"ωB97M-V": -18.2, "PBE0-D3(BJ)": -17.2, "r²SCAN-D4": -16.9, "ωB97M(2)": -18.7, "CCSD(T)": -18.9}, "in_ωB97M-V": {"at_high_pressure": {"log10_per_s": -18.2, "Arrhenius_energy_kJ_per_mol": 344, "log10_of_the_prefactor_per_s": 13.1}, "log10_of_the_share_of_10_Pa_of_this_reactant_that_this_step_alone_would_split_at_equilibrium": -3.1}}}, {"reaction": "SiCl3OCH3 → SiCl3OCH2 + H", "how": "a covalent bond breaks", "products_less_the_molecule": {"enthalpy_at_298_K_kJ_per_mol": {"ωB97M-V": 411.9, "PBE0-D3(BJ)": 397.3, "r²SCAN-D4": 391.9, "ωB97M(2)": 415.0, "CCSD(T)": 413.9}, "agreement": "They agree on its sign, and span 23 kJ/mol, or 6% of ωB97M-V's.", "the_same_in_plane_waves": {"rev-vdW-DF2": 407.2, "r²SCAN+rVV10": 391.8, "optB88-vdW": 404.1, "RPBE": 385.0}, "PBE0-D3(BJ)_entropy_at_298_K_and_1_bar_J_per_mol_K": 122}, "ceiling_on_the_forward_rate_at_300_°C": {"log10_per_s_in_100_Pa_of_N2": {"ωB97M-V": -20.4, "PBE0-D3(BJ)": -19.1, "r²SCAN-D4": -18.6, "ωB97M(2)": -20.7, "CCSD(T)": -20.6}, "in_ωB97M-V": {"at_high_pressure": {"log10_per_s": -20.4, "Arrhenius_energy_kJ_per_mol": 416, "log10_of_the_prefactor_per_s": 17.5}, "log10_of_the_share_of_10_Pa_of_this_reactant_that_this_step_alone_would_split_at_equilibrium": -13.5}}}], "these_channels_together": {"conditions": "10 Pa of the vapour in 100 Pa of N2. In ωB97M-V at 300 °C the fastest is SiCl3OCH3 → SiHCl3 + HCHO, which has the rate of its saddle. It's for single molecules, with no oligomer counted.", "fastest_of_them_at_300_°C": {"ωB97M-V": "SiCl3OCH3 → SiHCl3 + HCHO", "PBE0-D3(BJ)": "SiCl3OCH3 → SiHCl3 + HCHO", "r²SCAN-D4": "SiCl3OCH3 → SiCl3O + CH3", "ωB97M(2)": "SiCl3OCH3 → SiHCl3 + HCHO", "CCSD(T)": "SiCl3OCH3 → SiHCl3 + HCHO"}, "log10_of_the_forward_rate_per_s": {"100 °C": {"ωB97M-V": -35.0, "PBE0-D3(BJ)": -33.4, "r²SCAN-D4": -32.9, "ωB97M(2)": -35.6, "CCSD(T)": -36.1}, "200 °C": {"ωB97M-V": -24.8, "PBE0-D3(BJ)": -23.6, "r²SCAN-D4": -22.8, "ωB97M(2)": -25.4, "CCSD(T)": -25.7}, "300 °C": {"ωB97M-V": -18.2, "PBE0-D3(BJ)": -17.1, "r²SCAN-D4": -15.6, "ωB97M(2)": -18.6, "CCSD(T)": -18.6}, "400 °C": {"ωB97M-V": -13.1, "PBE0-D3(BJ)": -12.2, "r²SCAN-D4": -10.5, "ωB97M(2)": -13.5, "CCSD(T)": -13.3}}, "spread_across_methods_in_powers_of_ten": {"100 °C": 3.2, "200 °C": 2.9, "300 °C": 3.0, "400 °C": 3.0}, "°C_at_which_the_forward_rate_reaches_0.01_per_s": {"ωB97M-V": 770, "PBE0-D3(BJ)": 740, "r²SCAN-D4": 685, "ωB97M(2)": 780, "CCSD(T)": 770}, "°C_at_which_SiCl3OCH3 → SiHCl3 + HCHO_alone_would_split_1%_of_10_Pa_of_its_reactant_at_equilibrium": {"ωB97M-V": 380, "PBE0-D3(BJ)": 390, "r²SCAN-D4": 395, "ωB97M(2)": 370, "CCSD(T)": 370}}, "species": [{"species": "SiCl3OCH3", "spin_in_ωB97M-V": "singlet", "in_PBE0-D3(BJ)": {"bond_lengths_Å": {"C–H": [1.09], "C–O": [1.42], "Si–O": [1.61], "Si–Cl": [2.02, 2.03]}, "dipole_moment_D": 1.89, "highest_filled_level_eV": -9.1, "orbital_gap_eV": 8.67, "zero_point_energy_kJ_per_mol": 127.5, "entropy_at_298_K_J_per_mol_K": 384, "atoms_Å": "C 0.000 0.000 0.000; H -0.999 0.365 0.249; H 0.256 0.318 -1.009; H 0.008 -1.091 0.046; O 0.970 0.549 0.877; Si 0.996 0.342 2.471; Cl -0.707 1.054 3.323; Cl 2.595 1.347 3.182; Cl 1.152 -1.629 2.945"}}, {"species": "CH3", "spin_in_ωB97M-V": "doublet", "in_PBE0-D3(BJ)": {"bond_lengths_Å": {"C–H": [1.08]}, "atoms_Å": "C 0.000 0.000 0.000; H 0.208 0.568 0.894; H -0.318 -1.029 0.076; H 0.110 0.460 -0.970"}}, {"species": "SiCl3O", "spin_in_ωB97M-V": "doublet", "in_PBE0-D3(BJ)": {"bond_lengths_Å": {"Si–O": [1.64], "Si–Cl": [2.02]}, "atoms_Å": "O 0.000 0.000 0.000; Si -1.046 -0.584 1.126; Cl -0.420 0.415 2.768; Cl -0.871 -2.583 1.346; Cl -2.964 -0.154 0.669"}}, {"species": "SiCl3OCH2", "spin_in_ωB97M-V": "doublet", "in_PBE0-D3(BJ)": {"bond_lengths_Å": {"C–H": [1.08], "C–O": [1.36], "Si–O": [1.62], "Si–Cl": [2.01, 2.02, 2.03]}, "atoms_Å": "C 0.000 0.000 0.000; H 0.552 0.465 -0.801; H -1.049 -0.251 -0.075; O 0.550 0.150 1.232; Si 0.047 -0.546 2.609; Cl 0.347 -2.548 2.553; Cl -1.932 -0.198 2.886; Cl 1.124 0.281 4.097"}}, {"species": "H", "spin_in_ωB97M-V": "doublet"}, {"species": "HCHO", "spin_in_ωB97M-V": "singlet", "in_PBE0-D3(BJ)": {"bond_lengths_Å": {"C–H": [1.11], "C–O": [1.2]}, "atoms_Å": "C 0.000 0.000 0.000; H -0.018 0.589 0.937; H -0.346 -1.049 0.077; O 0.372 0.470 -1.035"}}, {"species": "SiHCl3", "spin_in_ωB97M-V": "singlet", "in_PBE0-D3(BJ)": {"bond_lengths_Å": {"Si–Cl": [2.03], "Si–H": [1.47]}, "atoms_Å": "Cl 0.000 0.000 0.000; Si 0.128 -0.634 -1.925; H -1.222 -0.809 -2.472; Cl 1.119 -2.404 -1.990; Cl 1.131 0.745 -3.026"}}], "relaxed_again_in_plane_waves": {"method": "From the same search, relaxed in rev-vdW-DF2 with the spin held, and with vibrations by finite differences. Its entropy is harmonic, at 1 bar, with softer modes raised to 50 cm⁻¹.", "species": [{"species": "SiCl3OCH3", "in_rev-vdW-DF2": {"spin": "singlet", "entropy_at_298_K_J_per_mol_K": 393, "wavenumbers_cm⁻¹_(imaginary_as_negative)": "65 94 121 160 165 216 276 313 428 575 607 791 1082 1142 1166 1434 1450 1452 2938 3006 3043"}}]}, "run_times": ["search over shapes, conformers and spins, with the learned potential OrbMol-v2, 6 runs (4 to 9 atoms): 10 to 40 s each on 4 vCPUs (AMD EPYC, Intel Xeon).", "rev-vdW-DF2 relaxations and vibrations in plane waves, in the DFT code (9 atoms): 573 s on 8 vCPUs (AMD EPYC).", "single points in four functionals in plane waves, in the DFT code, 9 runs (1 to 9 atoms): 43 to 147 s each on 8 vCPUs (AMD EPYC).", "PBE0-D3(BJ) relaxations and vibrations, in the DFT code, 7 runs (1 to 9 atoms): 3 to 389 s each on 4 vCPUs (AMD EPYC).", "single points in four functionals, with PBE0's charges and bond orders, in the DFT code, 8 runs (1 to 9 atoms): 4 to 80 s each on 4 vCPUs (AMD EPYC).", "survey of the ways to fall apart, with the learned potential OrbMol-v2 (9 atoms): 28 s on 4 vCPUs (AMD EPYC).", "CCSD(T) in a triple-zeta basis, and MP2 in a quadruple-zeta one, in the DFT code, 3 runs (8 to 9 atoms): 27 to 117 s each on 16 vCPUs (AMD EPYC).", "CCSD(T) in a triple-zeta basis, and MP2 in a quadruple-zeta one, in the DFT code, 3 runs (1 to 4 atoms): 2 to 4 s each on 4 vCPUs (AMD EPYC).", "CCSD(T) in a triple-zeta basis, and MP2 in a quadruple-zeta one, in the DFT code, 2 runs (5 atoms): 9 to 129 s each on 8 vCPUs (AMD EPYC).", "search for a saddle point, with the learned potential OrbMol-v2 (9 atoms): 117 s on 4 vCPUs (AMD EPYC).", "PBE0-D3(BJ) saddle search and vibrations, in the DFT code (9 atoms): 340 s on 4 vCPUs (AMD EPYC)."]}